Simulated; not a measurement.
{"formula": "Mg2MnCr3S8", "space_group": "R-3m", "property": "orbital make-up of the electronic states", "method": {"name": "r²SCAN, with Löwdin's projections of the states", "program": "our DFT code", "known_error": "In our tests on 61 crystals, our DFT code and VASP agreed within 0.05 eV on a centre and 1 point on a share nine times in ten, but another choice of orbitals often changes a share by 10 to 60% of itself, and typically moves a centre by 0.1 eV, or by 0.3 for an early metal's d and 0.7 for a metal's p."}, "notes": ["Our DFT code projects the states on free atoms' orbitals, made orthogonal by Löwdin's method, and our own script averages over energy, so counts and shares are approximate.", "A shell's centre is the mean energy of the middle 80% of its filled states, over all its element's atoms, and its marks are the means around their 10% and 90% points. Its count includes its share of the bonds, so a formally empty shell has one too.", "Energies are from the Fermi level, and states are counted down to −12 eV, or −17 for Cr 3d and S 3p. A shell may have gaps between its marks, so its centre is a mean and needn't be a level. Weight in a distant band can pull a mark far out, and the centre too.", "Densities of states are of both spins, and are converged to about 5%, except beside narrow peaks and in dips. Those at the Fermi level are averaged over about 0.1 eV, so beside a steep edge they take in its tail.", "The rest of the states lies in shells that aren't named, such as most elements' outer s, or in no orbital, as between the atoms. Most metals' empty p shells aren't projected on, so their neighbours' counts and shares take in part of that weight.", "The remaining notes are on the crystal's structure and ground state.", "Without a U, r²SCAN can turn an insulating sulfide or selenide with moments into a metal, as r²SCAN did GaV₄S₈ in our tests, though most such metals had no gap in HSE06 either.", "r²SCAN can give a metal moments that are too large, or that the real one lacks, and can choose the wrong order."], "caution": "The crystal's structure or ground state is in some doubt; see the notes after the results.", "values": {"filled_shells": {"Mn 3d": {"electrons_per_atom": 5.2, "centre_eV": -3.71, "lower_mark_eV": -5.1, "upper_mark_eV": -1.9}, "Cr 3d": {"electrons_per_atom": 4.6, "centre_eV": -2.85, "lower_mark_eV": -5.9, "upper_mark_eV": -1.5}, "S 3p": {"electrons_per_atom": 4.9, "centre_eV": -3.57, "lower_mark_eV": -5.5, "upper_mark_eV": -1.7}}, "states_at_the_fermi_level_per_eV_per_atom": 0.2, "mean_states_per_eV_per_atom_in_ranges_from_the_fermi_level": {"−1.5 to 0 eV": 0.21, "−0.3 to 0 eV": 0.13, "0 to 0.3 eV": 0.2, "0 to 1.5 eV": 0.25}, "shares_at_the_fermi_level_percent": {"S 3p": 60, "Mn 3d": 29, "Cr 3d": 6, "the rest": 6}, "states_at_the_fermi_level_per_eV_per_atom_of_its_element": {"Mn 3d": 0.82, "Cr 3d": 0.058, "S 3p": 0.21}}, "structure": {"cell": {"a": 7.218, "c": 17.668}, "sites": [["Mg", "6c", 0, 0, 0.3758], ["Mn", "3a", 0, 0, 0], ["Cr", "9d", 0.5, 0, 0.5], ["S", "6c", 0, 0, 0.2378], ["S", "18h", 0.1513, 0.8487, 0.0893]], "relaxed_in": "r²SCAN", "starting_structure": "a calculated one from the Materials Project"}, "ground_state": {"method": "r²SCAN", "program": "our DFT code", "energy_above_hull_meV_per_atom": 26, "magnetic_order": "ferromagnetic"}, "notes_on_the_results": {"notes": ["Within 1.5 eV of the Fermi level the density of states, per eV and atom and averaged over about 0.1 eV, is highest (0.79) at the upper end of that range. Within 1.5 eV of the Fermi level it is lowest (0.002) at +0.60 eV.", "The remaining notes are on the crystal's structure and ground state.", "The Mn ions lie on a symmetry axis and, by a rough count from the net moment, may have their d level partly filled, and no run started from a Jahn–Teller distortion that alternates from ion to ion. So r²SCAN could have missed a gap that needs such a distortion, or an order of the orbitals or charges."]}, "run_times": {"this_property": ["Our DFT code, r²SCAN single point with density of states (14 atoms, 6×6×6 k-mesh, 11×11×11 k-mesh for the density of states, spin-polarised): 56 s on 16 vCPUs (AMD EPYC)."]}}